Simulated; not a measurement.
{"molecule": "HfCl3(acac)", "what": "The cross section and rate for the ionisation of (acetylacetonato)trichlorohafnium by electrons, with its polarisability, in the gas", "formula": "C5H7Cl3HfO2", "ligands": {"acac": "acetylacetonato"}, "about": "Each species is calculated as one molecule in vacuum, in its lowest form found. Molecules are chosen to fill series, and some have never been made.", "series": ["The ions of MCl3(acac), in the gas", "The ions of HfCl3X, in the gas"], "method": {"structure": "The lowest form found of the neutral, a singlet, from starts that the learned potential OrbMol-v2 proposed. It was relaxed in ωB97X-D3(BJ), in PySCF.", "cross_section": "The binary-encounter-Bethe (BEB) model of Kim and Rudd (Phys. Rev. A 50, 3954), a formula with no fitted constant, on the binding and kinetic energies of Hartree–Fock orbitals from PySCF 2.15.1. Those are in def2-TZVP. The level with the largest share (99%) of the orbital that ωB97X-D3(BJ)'s ion lacks is moved to ωB97M-V's vertical ionisation energy, as is any that lies above that, and the others keep Hartree–Fock's energies, which are often too deep. The rates depend strongly on those levels, so they're rougher than the peak. It's the total over all the ions that a collision gives, but leaves out excitation followed by autoionisation. Orbitals of like energies are listed together. Atoms beyond Ne have that basis uncontracted, and SBKJC core potentials, after Huo and Kim (Chem. Phys. Lett. 319, 576). Ionisation from those cores is left out.", "on_G₀W₀'s_levels": "The same sum, on ωB97X-D3(BJ)'s orbitals in that basis, with their binding energies from PySCF's G₀W₀ (density-fitted, by analytic continuation), and with no level moved. Each estimates a band of the photoelectron spectrum, without spin–orbit coupling, though beyond about 20 eV a real band often breaks up into satellites. Levels that DFT puts deeper than 40 eV only keep DFT's energies, and are marked so. A level's make-up is Löwdin's, in the free atoms' orbitals.", "dipole_and_polarisability": "ωB97M-V without its VV10 term, in PySCF, with all electrons in x2c-TZVPPall and diffuse functions. The polarisability is the electronic part alone, from the dipole in small static fields."}, "checks_against_measurements": ["On 1 measured peak cross section of a transition metal's compound, BEB on Hartree–Fock's levels is off by 0.30 Å² (2.0%), but that is too few to judge. BEB on G₀W₀'s levels is off by 9.7%.", "The rates, and the cross sections away from the peak, aren't checked.", "On 23 measured first photoelectron bands of transition metals' compounds (mostly closed shells), G₀W₀ is off by a mean of 0.25 eV (2.6%) and at most 0.7 eV, which passes the limit of 5% that was set beforehand. Their deeper levels aren't checked.", "On 16 measured polarisabilities (of hydrides, halides, three metallocenes and OsO4), ωB97M-V is off by a mean of 0.31 Å³ (3.6%), which passes the limit of 6% that was set beforehand, as do its trends. It had no case like this one, so this counts as unchecked."], "vertical_ionisation_energy_eV": {"ωB97M-V": 9.76, "PBE0-D3(BJ)": 9.53, "r²SCAN-D4": 9.26, "B2GP-PLYP-D3(BJ)": 9.79}, "Hartree–Fock_orbitals_[binding_eV,kinetic_eV,electrons]": [[10.5, 36.4, 2, "moved to the ionisation energy"], [11.7, 24.0, 4], [12.3, 22.9, 2], [12.4, 34.8, 2], [12.6, 29.2, 2], [12.8, 23.1, 2], [12.9, 29.8, 2], [13.4, 26.6, 2], [13.5, 38.1, 2], [14.0, 25.5, 2], [14.7, 51.1, 2], [15.2, 43.7, 2], [15.6, 36.7, 2], [15.8, 32.9, 2], [16.3, 29.5, 2], [16.7, 41.2, 2], [17.2, 33.7, 2], [17.5, 45.6, 2], [17.9, 34.8, 2], [19.4, 37.8, 2], [20.1, 49.6, 2], [21.6, 53.5, 2], [23.1, 48.3, 2], [27.2, 37.7, 2], [28.4, 16.1, 4], [28.7, 40.4, 2], [28.9, 15.5, 2], [30.2, 45.4, 2], [38.7, 70.4, 4], [46.7, 43.2, 6], [83.3, 33.2, 2], [307.8, 435.9, 10], [560.5, 794.3, 4]], "BEB_cross_section_Å²": {"10 eV": 0.0302, "12 eV": 0.368, "15 eV": 2.67, "20 eV": 8.05, "30 eV": 16.2, "50 eV": 23.4, "70 eV": 25.2, "100 eV": 24.9, "200 eV": 20.0, "500 eV": 11.9, "1000 eV": 7.25}, "its_peak": {"eV": 78, "Å²": 25.3}, "BEB_rate_coefficient_for_Maxwellian_electrons_m³_per_s": {"kT = 2 eV": {"value": 3.9e-16, "with_the_methods'_highest_and_lowest_ionisation_energies": [3.9e-16, 4.4e-16]}, "kT = 3 eV": {"value": 3.8e-15, "with_the_methods'_highest_and_lowest_ionisation_energies": [3.7e-15, 4e-15]}, "kT = 5 eV": {"value": 2.8e-14, "with_the_methods'_highest_and_lowest_ionisation_energies": [2.8e-14, 2.9e-14]}, "kT = 10 eV": {"value": 1.6e-13, "with_the_methods'_highest_and_lowest_ionisation_energies": [1.6e-13, 1.6e-13]}}, "on_G₀W₀'s_levels": {"G₀W₀_levels_[binding_eV,kinetic_eV,electrons,make-up]": [[10.0, 40.0, 2, "55% C 2p, 27% O 2p"], [10.9, 25.4, 4, "93% Cl 3p"], [11.0, 55.5, 2, "53% O 2p, 23% Cl 3p"], [11.5, 23.3, 2, "92% Cl 3p"], [11.6, 28.1, 2, "81% Cl 3p"], [12.0, 24.3, 4, "80% Cl 3p"], [12.3, 31.8, 2, "70% Cl 3p"], [12.4, 27.2, 2, "83% Cl 3p"], [12.7, 42.6, 2, "36% O 2p, 32% Cl 3p"], [13.0, 32.9, 2, "59% Cl 3p"], [13.7, 44.3, 2, "46% O 2p, 27% C 2p"], [14.2, 37.1, 2, "41% C 2p, 28% O 2p"], [14.6, 34.6, 2, "57% C 2p, 31% H 1s"], [15.2, 30.2, 2, "55% C 2p, 34% H 1s"], [15.2, 42.0, 2, "49% C 2p, 21% H 1s"], [15.7, 44.1, 2, "55% C 2p, 29% O 2p"], [15.8, 33.1, 2, "54% C 2p, 22% O 2p"], [16.3, 33.8, 2, "56% C 2p, 28% O 2p"], [17.3, 36.3, 2, "52% C 2p, 20% O 2p"], [17.8, 50.4, 2, "41% O 2p, 40% C 2p"], [19.0, 54.3, 2, "45% O 2p"], [20.4, 48.6, 2, "34% C 2p, 27% C 2s"], [23.7, 38.6, 2, "43% C 2s, 31% C 2p"], [23.8, 16.2, 4, "90% Cl 3s"], [24.1, 15.7, 2, "86% Cl 3s"], [24.9, 41.4, 2, "47% C 2s, 22% C 2p"], [25.7, 46.3, 2, "53% C 2s, 22% C 2p"], [32.6, 70.9, 4, "56% O 2s"], [42.4, 43.1, 6, "97% Hf 5p", "DFT's"], [74.6, 33.7, 2, "98% Hf 5s", "DFT's"], [281.6, 435.4, 10, "99% C 1s", "DFT's"], [524.1, 793.8, 4, "100% O 1s", "DFT's"]], "BEB_cross_section_Å²": {"12 eV": 0.679, "15 eV": 4.07, "20 eV": 10.6, "30 eV": 20.0, "50 eV": 27.7, "70 eV": 29.4, "100 eV": 28.6, "200 eV": 22.8, "500 eV": 13.4, "1000 eV": 8.11}, "its_peak": {"eV": 74, "Å²": 29.4}, "BEB_rate_coefficient_for_Maxwellian_electrons_m³_per_s": {"kT = 2 eV": 5.8e-16, "kT = 3 eV": 5.3e-15, "kT = 5 eV": 3.7e-14, "kT = 10 eV": 2e-13}, "agreement": "Its first level, at 10.01 eV, is 3% above ωB97M-V's vertical ionisation energy. Its peak is 16% above that on Hartree–Fock's levels, and its rate at kT = 3 eV is 41% above theirs."}, "in_ωB97M-V": {"dipole_moment_D": 8.02, "mean_polarisability_Å³": 22.6}, "atoms_in_ωB97X-D3(BJ)_Å": "Hf 0.000 0.000 0.000; Cl 0.380 1.055 2.082; Cl -2.099 -0.948 0.448; Cl 0.026 1.904 -1.372; C 0.502 -2.667 -3.559; C 0.877 -2.092 -2.224; O 0.103 -1.198 -1.759; C 2.029 -2.533 -1.537; C 2.392 -2.014 -0.300; C 3.616 -2.485 0.428; O 1.713 -1.096 0.311; H 1.215 -3.427 -3.904; H -0.504 -3.107 -3.482; H 0.443 -1.848 -4.292; H 2.651 -3.304 -1.990; H 3.314 -2.877 1.412; H 4.274 -1.622 0.613; H 4.161 -3.257 -0.129", "run_times": ["ωB97X-D3(BJ) relaxations of a neutral species, with its vibrations, and its single points in four functionals and with spin–orbit coupling, and its ions at that structure, its Hartree–Fock orbitals and its dipole in small fields, in PySCF (18 atoms): 1,389 s on 16 vCPUs (AMD EPYC).", "ωB97X-D3(BJ) single points of a neutral and its cation, with the neutral's Hartree–Fock orbitals and G0W0 levels, in PySCF (18 atoms): 264 s on 16 vCPUs (AMD EPYC)."]}